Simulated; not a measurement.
{"formula": "CaSi2B2O8", "space_group": "Pnma", "property": "vacancy", "of": {"defect": "Ca vacancy", "charge": 0}, "method": {"name": "r²SCAN supercell, relaxed in a fixed cell", "program": "dft", "known_error": "In 25 pure metals the vacancy's energy was 0.3 eV from the measured one on average and up to 1.1 eV off, and five vacancies other than O's in compounds with a gap were 0.2 to 1.1 eV too low; no alloy or metallic compound was checked, and of magnetic compounds only two oxides, whose O vacancies were 0.3 and 0.9 eV too high."}, "notes": ["It is in a supercell of 104 atoms that repeats every 11.2 Å.", "In the compound the chemical potential of Ca is at most its element's, and wherever it is lower, the vacancy costs less by as much.", "Only the neutral defect was calculated, though in a crystal with a gap a charged one may cost less.", "The remaining notes are on the crystal's structure and ground state.", "The gap in r²SCAN is typically 20 to 30% too narrow, by our tests."], "caution": "Some of these results are doubtful; see the notes after them.", "structure": {"cell": {"a": 8.038, "b": 7.734, "c": 8.773}, "sites": [["Ca", "4c", 0.1146, 0.25, 0.0769], ["Si", "8d", 0.0531, 0.0556, 0.6925], ["B", "8d", 0.2418, 0.0794, 0.4195], ["O", "4c", 0.3168, 0.25, 0.4288], ["O", "4c", 0.4859, 0.25, 0.8366], ["O", "8d", 0.1009, 0.0786, 0.3142], ["O", "8d", 0.126, 0.0423, 0.865], ["O", "8d", 0.1935, 0.0035, 0.5681]], "relaxed_in": "r²SCAN", "starting_structure": "a measured one from the Crystallography Open Database"}, "values": {"formation_energy_with_its_atom_put_in_its_element_eV": 11.83, "the_same_with_no_atom_moved_eV": 12.42, "element_as": "fcc Ca (space group Fm-3m)", "change_of_net_moment_muB": 2.0}, "ground_state": {"method": "r²SCAN", "program": "dft", "energy_above_hull_meV_per_atom": 0, "magnetic_order": "none"}, "notes_on_the_results": {"notes": ["Relaxing moves the nearest atoms: 7 O by 0.10 Å outwards.", "The crystal's gap in r²SCAN is 6.48 eV, and the vacancy leaves 2.0 empty states about 0.3 eV above the valence band. Its filled levels lie up to about 0.2 eV above the valence band.", "Many real oxides, nitrides and halides trap a hole on one or two anions beside a cation's vacancy, and a functional without exact exchange tends to spread it. So such a vacancy's empty levels may lie much deeper in the gap, and nothing here shows that it is a shallow acceptor.", "A learned potential (PET-OMat) gave DFT its first guess, and found no other low minimum by pushing the atoms around this vacancy. Four further starting structures for DFT had a new bond between two of the vacancy's anions. Those gave no clearly lower form."]}, "run_times": {"this_property": ["The learned potential PET-OMat, relaxations of a supercell with a vacancy (103 atoms, 1 defect position): 2.4 min on 16 vCPUs (AMD EPYC).", "r²SCAN relaxation in a fixed cell (103 atoms, 2×2×2 k-mesh, 6 steps): 26 s on 16 vCPUs (AMD EPYC).", "r²SCAN relaxation in a fixed cell (103 atoms, 2×2×2 k-mesh, spin-polarised, 10 steps): 7 s on one H100 GPU.", "r²SCAN relaxation in a fixed cell (104 atoms, 2×2×2 k-mesh, 5 steps): 93 s on 4 vCPUs (Intel Xeon 6975P-C).", "r²SCAN single point, 4 runs (103 atoms, 2×2×2 k-mesh, spin-polarised): 4 s each on one H100 GPU, summing to 16 s.", "r²SCAN single point, 2 runs (52 atoms): 28 s (32 k-points) and 31 s (16 k-points) on 4 vCPUs (Intel Xeon).", "r²SCAN single point (103 atoms, 16 k-points, spin-polarised): 64 s on 16 vCPUs (AMD EPYC).", "r²SCAN relaxation in a fixed cell, 8 runs (103 atoms, 2×2×2 k-mesh): from 50 s (7 steps) to 3.9 min (spin-polarised, 10 steps) on 16 vCPUs (Intel Xeon), summing to 17 min.", "r²SCAN single point, 8 runs (103 atoms, 2×2×2 k-mesh, spin-polarised): 38 to 85 s each on 16 vCPUs (Intel Xeon), summing to 7.9 min.", "Together these used 7.8 vCPU-hours and 23 s of an H100.", "Its runs, timed or not, include those on the perfect crystal, but not any shared ones behind its element's energy."]}}